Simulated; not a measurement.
{"formula": "K2PbCr2O8", "space_group": "R-3m", "property": "lattice thermal conductivity", "of": {"temperature_K": 300}, "method": {"name": "harmonic phonons by finite displacements in r²SCAN", "program": "Our DFT code for the forces and phonopy 4.13 for the interpolation, with our own scripts for the force constants and sums", "known_error": "In our tests of r²SCAN, 11 of 136 crystals with a measured structure had an imaginary mode, and in 7 crystals whose lowest mode was at 20i to 73i cm⁻¹, VASP's lay within 9 cm⁻¹ of it."}, "notes": ["Wavevectors q are in the reciprocal axes of the conventional cell.", "The vibrations are calculated without spin–orbit coupling, which can shift them with such heavy atoms.", "The remaining notes are on the crystal's structure and ground state.", "In a chromate or an alkali metal's vanadate, the gap in r²SCAN can be too wide, as four were by 15 to 23% in our tests.", "With spin–orbit coupling a gap in r²SCAN is usually too narrow, so it needn't be nearer the real one than the gap without."], "structure": {"cell": {"a": 5.693, "c": 20.885}, "sites": [["K", "6c", 0, 0, 0.1983], ["Pb", "3a", 0, 0, 0], ["Cr", "6c", 0, 0, 0.4006], ["O", "6c", 0, 0, 0.3231], ["O", "18h", 0.1584, 0.8416, 0.5739]], "relaxed_in": "r²SCAN", "starting_structure": "a calculated one from the Materials Cloud three-dimensional crystals database, as copied in the data set Massive Atomic Diversity"}, "values": {"conductivity_W_per_m_K": null}, "ground_state": {"method": "r²SCAN", "program": "our DFT code", "energy_above_hull_meV_per_atom": 0, "magnetic_order": "none"}, "notes_on_the_results": {"notes": ["No conductivity was calculated, since the Boltzmann equation needs every phonon to be real.", "There are imaginary modes at 4 of the 4 wavevectors that were calculated. The lowest calculated mode is 47i cm⁻¹ at q = (1/2, 0, 1/2). It has 69% of its kinetic energy on Pb and 29% on O, and moves the atoms mostly along c. O moves furthest. So the crystal would distort at 0 K, unless zero-point motion prevents it. Heat can make such a structure stable, which harmonic phonons can't show."]}, "run_times": {"this_property": ["Our DFT code, r²SCAN single point (13 atoms, 128 k-points): 12 s on 4 vCPUs (AMD EPYC).", "Our DFT code, r²SCAN single point, 44 runs: from 9 s (13 atoms, 128 k-points) to 23 s (26 atoms, 64 k-points) on 16 vCPUs, summing to 13 min.", "Our DFT code, r²SCAN DFPT permittivity and Born charges with their ground state (13 atoms, 108 k-points, further k-points of its own for the field's response): 14 s on 16 vCPUs (AMD EPYC).", "phonopy, phonon spectrum and thermal properties from given force constants (13 atoms): 4 s on 4 vCPUs (AMD EPYC).", "phonopy, phonon density of states from given force constants (13 atoms): 3 s on 4 vCPUs (AMD EPYC).", "Together these used 3.4 vCPU-hours."]}}